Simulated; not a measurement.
{"formula": "Li4GeS4", "space_group": "Pnma", "property": "the gap in a hybrid whose exact exchange follows the crystal's screening at every distance", "method": {"name": "a range-separated dielectric-dependent hybrid, starting from the crystal as relaxed in r²SCAN", "program": "dft", "run_in": "DD-RSH-CAM with spin–orbit coupling", "in_general": "DD-RSH-CAM (Chen et al., 2018, Phys. Rev. Materials 2, 073803) has full exact exchange at short range, and at long range a share 1/ε∞, by r²SCAN. Elements beyond Ni bring spin–orbit coupling, except beside some lanthanides. Zero-point motion is omitted. On 37 semiconductors without O or Cu, at measured cells, its mean error was 0.16 eV, and plain HSE06's 0.22. Many oxides' gaps are 0.5 to 1 eV too wide. The DFT code gives the permittivity, the screening and the levels. Our own scripts fit the range, and find the band edges, taking levels between the k-mesh's points from a like hybrid of shorter range."}, "notes": ["The DFT code calculated the crystal as relaxed in r²SCAN, with no atom moved, and made its orbitals self-consistent in the dielectric-dependent hybrid DD-RSH-CAM. Here its share of exact exchange falls from 100% at short range to 24.7% at long range, and the rest is PBE's. The share is half way down when two electrons are 0.40 Å apart."], "values": {"band_gap_by_DD-RSH-CAM_in_eV": 4.73, "excess_of_the_least_direct_gap_over_the_band_gap_by_DD-RSH-CAM_in_eV": 0.06, "electronic_permittivity_by_r²SCAN": 4.05, "inverse_range_of_the_screening_in_Å⁻¹": 1.2}, "structure": {"cell": {"a": 14.056, "b": 7.744, "c": 6.172}, "sites": [["Li", "4a", 0, 0, 0], ["Li", "4c", 0.0874, 0.25, 0.3724], ["Li", "8d", 0.1778, 0.5012, 0.8135], ["Ge", "4c", 0.4112, 0.25, 0.851], ["S", "4c", 0.0621, 0.25, 0.7684], ["S", "4c", 0.414, 0.25, 0.2091], ["S", "8d", 0.1563, 0.5141, 0.2186]], "relaxed_in": "r²SCAN", "starting_structure": "a measured one from the Crystallography Open Database"}, "notes_on_the_results": {"notes": ["The share at long range is the inverse of the electronic permittivity, which by perturbation theory in r²SCAN is 4.05, the mean of the principal values 3.81, 4.03 and 4.31.", "The inverse range, μ = 1.20 Å⁻¹, is fitted to the screening, as calculated at 1500 wavevectors in the random-phase approximation on r²SCAN's bands.", "Band gap in DD-RSH-CAM, with spin–orbit coupling: 4.73 eV, indirect, from Γ to a point near k = (0, 0, 0.33). The least direct gap is 4.78 eV, at Γ. Without the coupling the band gap is 4.74 eV. The change that the coupling makes was found on a coarser k-mesh. Here k is in the reciprocal axes of the conventional cell."]}, "run_times": {"this_calculation": ["r²SCAN DFPT permittivity and Born charges with their ground state (36 atoms, 18 k-points, further k-points of its own for the field's response): 47 s on 16 vCPUs (AMD EPYC).", "RPA@r²SCAN dielectric matrix at one q-point with its ground state (36 atoms, 2 k-points, 2,802 empty bands, 100 eV screening cutoff): 3.1 min on 16 vCPUs (AMD EPYC).", "DD-RSH-CAM single point (36 atoms, 18 k-points): 1.8 min on 32 vCPUs (Intel Xeon).", "DD-RSH-CAM single point (36 atoms, 8 k-points): 3.0 min on 16 vCPUs (Intel Xeon).", "DD-RSH-CAM's screened stand-in single point with band energies (36 atoms, 18 k-points, bands at 7 k-points): 5.1 min on 32 vCPUs (Intel Xeon).", "DD-RSH-CAM's screened stand-in single point with band energies (36 atoms, 8 k-points, bands at 6 k-points): 2.5 min on 16 vCPUs (AMD EPYC).", "r²SCAN+SOC single point with band energies (36 atoms, 12 k-points, with a search for the band edges over many further k-points): 19 s on 16 vCPUs (AMD EPYC).", "DD-RSH-CAM+SOC single point (36 atoms, 8 k-points): 7.6 min on 32 vCPUs (AMD EPYC).", "DD-RSH-CAM's screened stand-in+SOC single point with band energies (36 atoms, 8 k-points, bands at 1 k-point): 28 min on 32 vCPUs (Intel Xeon).", "Together these used 25 vCPU-hours."]}}